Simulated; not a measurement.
{"formula": "BeO", "space_group": "P6_3/m", "property": "Raman spectrum", "method": {"name": "harmonic modes at Γ, from force constants, Born charges and Raman tensors by perturbation theory in r²SCAN, with Placzek's formula for a powder's areas at 532 nm and 300 K, off resonance", "program": "The DFT code, with our own scripts for the modes, their symmetries and their areas", "known_error": "In our tests on 40 insulators, half of 110 measured Raman lines were met within 1.4%, and nine in ten within 7%; the line of largest area was the one that is measured strongest in 8 of 10 crystals (whose spectra we took from memory), and no efficiency was set against a measured one."}, "notes": ["Strongest means of largest area. Widths aren't calculated, and a narrow line may stand taller.", "Only a few kinds of bond are examined in naming a mode's motion, so it may also stretch others.", "The remaining notes are on the crystal's structure and ground state.", "The gap in r²SCAN is typically 20 to 30% too narrow, by our tests."], "caution": "The crystal's structure or ground state is in some doubt; see the notes after the results.", "structure": {"cell": {"a": 6.389, "c": 2.746}, "sites": [["Be", "6h", 0.0667, 0.4051, 0.25], ["O", "6h", 0.0907, 0.6866, 0.25]], "relaxed_in": "r²SCAN", "starting_structure": "a calculated one from the Alexandria database"}, "values": {"lines_allowed_by_symmetry": 10, "strongest_line_cm-1": 467, "strongest_line_percent_of_area": 33, "strongest_line_efficiency_1e-9_per_cm_per_sr": 6.4, "total_efficiency_1e-9_per_cm_per_sr": 20, "lines": [{"frequency_cm-1": 359, "symmetry": "E2g", "area_percent_of_strongest": 47, "kinetic_energy_and_motion": "O 84%, Be 16%"}, {"frequency_cm-1": 420, "symmetry": "E1g", "area_percent_of_strongest": 20, "kinetic_energy_and_motion": "O 71%, Be 29%"}, {"frequency_cm-1": 429, "symmetry": "Ag", "area_percent_of_strongest": 17, "kinetic_energy_and_motion": "O 78%, Be 22%"}, {"frequency_cm-1": 467, "symmetry": "Ag", "area_percent_of_strongest": 100, "kinetic_energy_and_motion": "Be 67%, O 33%"}, {"frequency_cm-1": 480, "symmetry": "E2g", "area_percent_of_strongest": 8, "kinetic_energy_and_motion": "Be 79%, O 21%"}, {"frequency_cm-1": 701, "symmetry": "E2g", "area_percent_of_strongest": 9, "kinetic_energy_and_motion": "O 67%, Be 33%"}, {"frequency_cm-1": 706, "symmetry": "Ag", "area_percent_of_strongest": 25, "kinetic_energy_and_motion": "Be 52%, O 48%"}, {"frequency_cm-1": 762, "symmetry": "E1g", "area_percent_of_strongest": 35, "kinetic_energy_and_motion": "Be 71%, O 29%; stretches Be–O"}, {"frequency_cm-1": 893, "symmetry": "Ag", "area_percent_of_strongest": 42, "kinetic_energy_and_motion": "Be 59%, O 41%; stretches Be–O"}, {"frequency_cm-1": 1066, "symmetry": "E2g", "area_percent_of_strongest": 2, "kinetic_energy_and_motion": "Be 71%, O 29%; stretches Be–O"}], "optical_modes_by_where_symmetry_allows_them": {"Raman": "4Ag + 2E1g + 4E2g", "infrared": "Au + 3E1u", "neither Raman nor infrared": "2Bg + 4Bu + 2E2u"}, "mean_electronic_permittivity": 2.64}, "measured": ["Measured on BeO (alpha, P63mc): electronic permittivity 3 (300 K, approximate).", "Measured on BeO (P63mc): electronic permittivity 3 (optical dielectric constant).", "Measured on BeO (P63mc): electronic permittivity 2.95 (square of refractive index)."], "ground_state": {"method": "r²SCAN", "program": "dft", "energy_above_hull_meV_per_atom": 72, "magnetic_order": "none"}, "notes_on_the_results": {"notes": ["In the vibration at 467 cm⁻¹, with the largest move of an atom taken as 0.1 Å, the first-order changes of length include −0.04 to +0.13 Å for Be–O (1.58 to 1.73 Å long, and changing most at 1.73).", "A separate calculation of its harmonic spectrum, by frozen waves, found no imaginary mode at its own wavevectors.", "The remaining notes are on the crystal's structure and ground state.", "The crystal lies 72 meV per atom above another structure of this formula, a measured one (COD 9008861) in space group P6_3mc."]}, "run_times": {"this_property": ["r²SCAN DFPT Γ-point phonons, permittivity and Born charges with their ground state (12 atoms, 144 k-points, further k-points of its own for the field's response): 8 s on 16 vCPUs (AMD EPYC).", "r²SCAN DFPT Raman tensors and χ⁽²⁾ with their ground state (12 atoms, 54 k-points, 128-point k-mesh for the density and further k-points of its own for the field's response): 8 s on 16 vCPUs (AMD EPYC).", "Together these used 4.3 vCPU-minutes."]}}